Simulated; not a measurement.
{"material": "Li on Ga₂AsP(001)", "family": "semiconductors under one contact", "design": {"semiconductor": "Ga2AsP", "face": "(001)", "contact": "Li"}, "name": "Li on Ga₂AsP(001)", "semiconductor": "Ga2AsP", "semiconductor_face": "(001)", "contact": "Li", "contact_structure": "bcc", "contact_space_group": "Im-3m", "spin": "none, so any magnetic order is left out", "terminating_element": null, "segregated_element": null, "method": "Periodic cells of alternating semiconductor and contact, each with two interfaces and its own orientation of the contact, which takes the strain. The learned potential PET-MAD chose each cell's endings and arrangement. Our DFT code then relaxed all but the semiconductor's middle in r²SCAN (PAW, 480 eV). A barrier joins r²SCAN's Fermi level to the bulk's HSE06 band edges through the electrostatic potential in that middle, with spin–orbit coupling in the valence edge. It and the interface energy are means of the cell's two interfaces. The interface energy is against the bulk semiconductor and the strained contact, whose strain energy is the learned potential's, at the chemical potentials given, which are in the middle of any range that is left free, and against the pure element for any added atoms. That with no reservoir has each cell at the potentials that favour it least, of those that the two crystals allow with the difference between the two mixed elements held as given. A relaxation has settled once its forces are under 0.12 eV/Å and the next step promises under 0.03 eV, or once they are under 0.35 eV/Å and two steps have gained under 0.03 eV.", "check_against_measurements": {"summary": "The calculated electron barriers were compared with 84 published values, for cleanly laid metals and a few silicides on 16 semiconductors, and their difference between two semiconductors under one contact was 0.42 eV off (root mean square), or 0.38 eV without two partly finished cases. Diamond, SiC, GaN and ZnO were then set aside, as their barriers had been 0.6 to 1.2 eV off in separate checks of changing the contact, and on the other eleven it was 0.30 eV off, against 0.58 eV for predicting none, with barriers that were 0.16 eV too low on average, and nearly 0.4 eV on ZnS, ZnTe and CdTe. The difference between two contacts on one III–V crystal was worse than predicting none, and so was that between two nitrides or other such compounds on Si or Ge. On Ge, counting a later comparison, six of the seven contacts that were calculated under 0.35 eV measure 0.49 to 0.60. The ordered alloys, InAs, GaSb, AlSb, AlP, BP, BAs, BeTe, CdSe, the polar faces of CdS, compound contacts on any of these but Si and Ge, hole barriers, interface energies and the effect of changing the face are unchecked.", "properties": {"electron barrier": {"bar": "missed, with an error in a change of 0.42 eV, against a bar of 0.40 and 1.50 for predicting no change, once two partly finished cases are counted", "least_change_taken_as_resolved": "0.45 eV"}}, "failed": {"a barrier's change between two contacts on one III–V crystal": "an error in a change of 0.22 eV, against a bar of 0.40 and 0.17 for predicting no change", "a barrier's change between two nitrides or other such compounds on Si or Ge": "an error in a change of 0.36 eV, against a bar of 0.40 and 0.26 for predicting no change"}}, "notes": ["arsenic's chemical potential is against its layers as r²SCAN relaxed them, which lie much further apart than in grey arsenic", "every interface is clean and at 0 K; the search lets the outer 3 to 4 Å of each crystal mix, which for a reactive metal can take up most or all of the contact, as that may be only 11 Å thick", "the search is short and can miss the lowest arrangement, and the barriers have no image lowering or band bending", "the k-mesh is shifted to leave out the zone's centre, so states at a band's very edge aren't sampled; a negative barrier means that the Fermi level lies in the band, and its size is rough", "VASP supplied the band edges' small steps from the k-mesh to the true extrema, and the spin–orbit shift", "the two mixed elements' chemical potentials differ as the energies of formation of GaAs and GaP do, or as nearly as the contact allows", "Ga₂AsP is an ordered crystal, which stands for the alloy with equal parts"], "caution": "Some of these results are doubtful; see the notes after them.", "electron_barrier_eV": 0.74, "hole_barrier_eV": 1.07, "hse06_band_gap_eV": 1.81, "interface_energy_J_per_m2": -2.69, "interface_energy_with_no_reservoir_J_per_m2": -2.32, "values_are": "means over the cells", "cells_without_a_result": 0, "barrier_standard_error_eV": 0.39, "barrier_standard_error_is": "from the difference between a cell's two interfaces", "chemical_potentials_against_the_elements_eV": {"Ga": -0.44, "As": -0.44, "P": -0.59, "Li": 0.0}, "cells": [{"contact_face": "(110)", "contact_strains_percent": [3.2, -2.7], "area_angstrom2": 77.2, "formula": "As26Ga43Li50P25", "electron_barrier_eV": 0.74, "hole_barrier_eV": 1.07, "interface_energy_J_per_m2": -2.69, "rough_electron_barriers_at_the_semiconductors_upper_and_lower_faces_from_the_field_in_its_middle_eV": [0.35, 1.13], "depth_of_the_deepest_atom_whose_bonding_differs_from_the_bulks_angstrom": 5.6, "k_mesh": [4, 4, 1], "largest_force_eV_per_angstrom": 0.099, "relaxation_settled": true, "thickest_mixed_layer_angstrom": 8.0, "contact_atoms": 50, "contact_atoms_over_3.6_angstrom_from_the_semiconductors": 0, "structure_from_the_learned_potential": {"lattice_angstrom": [[-7.861, 3.931, 0.0], [-3.93, -7.861, 0.0], [-1.934, 0.708, 35.882]], "species": ["P", "P", "Ga", "Li", "Li", "Li", "Li", "Li", "Li", "Li", "Li", "As", "P", "P", "P", "Li", "Li", "Li", "Li", "Li", "Ga", "Ga", "Ga", "Li", "Li", "Li", "As", "As", "As", "As", "As", "Ga", "Ga", "Ga", "Ga", "Ga", "P", "P", "P", "P", "P", "Ga", "Ga", "Ga", "Ga", "Ga", "As", "As", "As", "As", "As", "Ga", "Ga", "Ga", "Ga", "Ga", "P", "P", "P", "P", "P", "Ga", "Ga", "Ga", "Ga", "Ga", "As", "As", "As", "As", "As", "Ga", "Ga", "Ga", "Ga", "Ga", "P", "P", "P", "P", "P", "Ga", "Ga", "Ga", "Ga", "Ga", "As", "As", "As", "As", "As", "Ga", "Ga", "Ga", "Ga", "Li", "Ga", "P", "P", "P", "P", "P", "Li", "Li", "Ga", "Ga", "Li", "Li", "Li", "Li", "Li", "Li", "As", "As", "Ga", "As", "Li", "Li", "Li", "Li", "Li", "Li", "Li", "Ga", "As", "As", "Li", "Li", "Li", "Li", "Li", "Li", "Li", "Li", "Li", "Li", "Li", "Li", "Li", "Li", "Li", "Li", "Li", "Li"], "cartesian_positions_angstrom": [[-8.578, -3.196, -16.183], [-0.344, -2.683, -16.716], [-2.935, -3.34, -15.035], [-4.228, -0.714, -14.98], [-6.142, -3.071, -14.998], [-8.32, -0.88, -15.331], [-7.384, 1.189, -14.04], [-10.608, -2.194, -14.736], [-8.683, -3.931, -13.743], [-1.724, -1.797, -12.716], [-6.467, -6.596, -13.165], [-1.682, -4.327, -13.128], [-11.768, -4.037, -13.464], [-5.085, 0.21, -12.888], [-6.302, -4.062, -12.864], [-4.158, -5.113, -12.545], [-4.573, -2.249, -12.448], [-7.21, -1.56, -12.462], [-6.299, 2.358, -11.921], [-10.203, -2.67, -11.792], [-3.448, 0.016, -11.014], [-0.835, 0.038, -11.066], [-8.158, -4.032, -11.235], [-1.788, -3.928, -10.546], [-5.613, -3.928, -10.415], [-6.186, 0.006, -10.462], [-7.81, -1.952, -9.847], [-7.922, 1.896, -9.881], [-3.959, -5.803, -9.871], [-3.92, -2.07, -9.815], [-3.918, 1.98, -9.645], [-9.806, -2.006, -8.371], [-1.968, -1.993, -8.308], [-5.981, 2.029, -8.304], [-5.893, -1.952, -8.283], [-5.842, -5.914, -8.245], [-9.834, -3.909, -6.958], [-1.967, -3.967, -6.971], [-5.884, -3.922, -6.938], [-5.91, 0.032, -6.964], [-1.957, -0.036, -6.955], [-7.861, -3.931, -5.61], [-7.861, 0.0, -5.61], [-3.93, -3.931, -5.61], [-3.93, 0.0, -5.61], [0.0, 0.0, -5.61], [-7.861, -1.965, -4.171], [-7.861, 1.965, -4.171], [-3.93, -1.965, -4.171], [-3.93, 1.965, -4.171], [-3.93, -5.896, -4.171], [-9.826, -1.965, -2.731], [-1.965, -1.965, -2.731], [-5.896, -1.965, -2.731], [-5.896, 1.965, -2.731], [-5.896, -5.896, -2.731], [-9.826, -3.931, -1.39], [-1.965, -3.931, -1.39], [-5.896, -3.931, -1.39], [-5.896, 0.0, -1.39], [-1.965, 0.0, -1.39], [-7.861, -3.931, -0.048], [-7.861, 0.0, -0.048], [-3.93, -3.931, -0.048], [-3.93, 0.0, -0.048], [0.0, 0.0, -0.048], [-7.861, -1.965, 1.39], [-7.861, 1.965, 1.39], [-3.93, -1.965, 1.39], [-3.93, 1.965, 1.39], [-3.93, -5.896, 1.39], [-9.826, -1.965, 2.83], [-1.965, -1.965, 2.83], [-5.896, -1.965, 2.83], [-5.896, 1.965, 2.83], [-5.896, -5.896, 2.83], [-9.826, -3.931, 4.172], [-1.965, -3.931, 4.172], [-5.896, -3.931, 4.172], [-5.896, 0.0, 4.172], [-1.965, 0.0, 4.172], [-7.861, -3.931, 5.513], [-7.861, 0.0, 5.513], [-3.93, -3.931, 5.513], [-3.93, 0.0, 5.513], [0.0, 0.0, 5.513], [-7.92, -1.96, 6.973], [-7.87, 1.953, 6.992], [-4.021, -1.99, 6.958], [-3.838, 1.986, 6.954], [-3.851, -5.878, 6.975], [-5.794, 2.062, 8.36], [-5.761, -5.923, 8.408], [-2.071, -2.08, 8.398], [-6.018, -1.922, 8.445], [-3.93, 0.009, 8.518], [-9.813, -1.956, 8.531], [-9.8, -3.918, 9.853], [-5.98, 0.057, 9.818], [-1.861, -0.082, 9.768], [-5.961, -3.89, 9.858], [-2.045, -3.949, 9.94], [-7.797, 2.132, 9.834], [-3.907, -0.298, 11.083], [-4.014, -3.978, 11.329], [-7.954, -3.999, 11.452], [-6.201, -5.966, 11.056], [-6.013, -1.97, 11.436], [-11.714, -3.608, 11.394], [-1.821, -1.952, 11.531], [-5.7, 1.968, 11.39], [-7.908, -0.197, 11.363], [-3.868, -2.009, 12.9], [-4.755, -5.757, 13.017], [-8.141, -2.283, 13.357], [-7.512, 2.073, 13.128], [-5.694, -3.462, 13.914], [-1.822, -0.434, 13.757], [-7.163, -5.885, 13.35], [-5.29, 2.93, 14.097], [-10.916, -3.233, 13.972], [-9.119, 0.334, 13.801], [-5.723, -0.018, 13.575], [-9.153, -1.904, 15.536], [-5.099, -3.544, 16.587], [-4.04, 0.949, 15.553], [-4.08, -1.591, 15.308], [-5.602, -5.826, 15.616], [-3.515, -4.525, 14.801], [-10.158, 0.664, 16.941], [-7.069, 1.503, 15.593], [-10.629, -3.417, 17.364], [-4.956, 1.334, 17.828], [-7.644, -4.122, 16.12], [-6.646, -1.528, 16.193], [-2.39, -0.23, 17.345], [-4.629, -7.916, 19.999], [-3.85, -4.575, 18.525], [-7.874, 1.268, 18.671], [-9.392, -4.687, 20.126], [-8.76, -1.719, 18.166], [-3.357, -0.075, 20.46], [-6.423, -4.11, 18.788], [-4.71, -1.809, 18.439]]}, "structure_relaxed_in_r2scan": {"lattice_angstrom": [[-7.861, 3.931, 0.0], [-3.93, -7.861, 0.0], [-1.921, 0.969, 35.888]], "species": ["P", "P", "Ga", "Li", "Li", "Li", "Li", "Li", "Li", "Li", "Li", "As", "P", "P", "P", "Li", "Li", "Li", "Li", "Li", "Ga", "Ga", "Ga", "Li", "Li", "Li", "As", "As", "As", "As", "As", "Ga", "Ga", "Ga", "Ga", "Ga", "P", "P", "P", "P", "P", "Ga", "Ga", "Ga", "Ga", "Ga", "As", "As", "As", "As", "As", "Ga", "Ga", "Ga", "Ga", "Ga", "P", "P", "P", "P", "P", "Ga", "Ga", "Ga", "Ga", "Ga", "As", "As", "As", "As", "As", "Ga", "Ga", "Ga", "Ga", "Ga", "P", "P", "P", "P", "P", "Ga", "Ga", "Ga", "Ga", "Ga", "As", "As", "As", "As", "As", "Ga", "Ga", "Ga", "Ga", "Li", "Ga", "P", "P", "P", "P", "P", "Li", "Li", "Ga", "Ga", "Li", "Li", "Li", "Li", "Li", "Li", "As", "As", "Ga", "As", "Li", "Li", "Li", "Li", "Li", "Li", "Li", "Ga", "As", "As", "Li", "Li", "Li", "Li", "Li", "Li", "Li", "Li", "Li", "Li", "Li", "Li", "Li", "Li", "Li", "Li", "Li", "Li"], "cartesian_positions_angstrom": [[-8.603, -3.31, -16.162], [-0.376, -2.598, -16.631], [-3.004, -3.273, -15.0], [-4.292, -0.737, -14.972], [-6.235, -3.157, -15.025], [-8.555, -0.889, -15.544], [-7.513, 1.124, -14.033], [-10.664, -2.197, -14.678], [-8.598, -4.017, -13.756], [-1.842, -1.779, -12.765], [-6.432, -6.566, -13.19], [-1.702, -4.342, -13.134], [-11.843, -4.04, -13.414], [-5.094, 0.271, -12.886], [-6.293, -4.018, -12.82], [-4.14, -5.017, -12.449], [-4.629, -2.197, -12.469], [-7.28, -1.568, -12.515], [-6.339, 2.388, -11.963], [-10.223, -2.704, -11.881], [-3.479, 0.049, -11.007], [-0.846, 0.036, -11.051], [-8.178, -4.027, -11.231], [-1.722, -3.935, -10.567], [-5.618, -3.928, -10.384], [-6.245, 0.023, -10.501], [-7.804, -1.954, -9.827], [-7.913, 1.924, -9.841], [-3.947, -5.808, -9.852], [-3.919, -2.062, -9.813], [-3.91, 2.001, -9.615], [-9.803, -2.01, -8.367], [-1.974, -1.987, -8.301], [-5.973, 2.031, -8.285], [-5.886, -1.942, -8.283], [-5.837, -5.909, -8.236], [-9.831, -3.903, -6.938], [-1.968, -3.964, -6.967], [-5.879, -3.916, -6.93], [-5.904, 0.03, -6.948], [-1.954, -0.027, -6.938], [-7.861, -3.931, -5.61], [-7.861, 0.0, -5.61], [-3.93, -3.931, -5.61], [-3.93, 0.0, -5.61], [0.0, 0.0, -5.61], [-7.861, -1.965, -4.171], [-7.861, 1.965, -4.171], [-3.93, -1.965, -4.171], [-3.93, 1.965, -4.171], [-3.93, -5.896, -4.171], [-9.826, -1.965, -2.731], [-1.965, -1.965, -2.731], [-5.896, -1.965, -2.731], [-5.896, 1.965, -2.731], [-5.896, -5.896, -2.731], [-9.826, -3.931, -1.39], [-1.965, -3.931, -1.39], [-5.896, -3.931, -1.39], [-5.896, 0.0, -1.39], [-1.965, 0.0, -1.39], [-7.861, -3.931, -0.048], [-7.861, 0.0, -0.048], [-3.93, -3.931, -0.048], [-3.93, 0.0, -0.048], [0.0, 0.0, -0.048], [-7.861, -1.965, 1.39], [-7.861, 1.965, 1.39], [-3.93, -1.965, 1.39], [-3.93, 1.965, 1.39], [-3.93, -5.896, 1.39], [-9.826, -1.965, 2.83], [-1.965, -1.965, 2.83], [-5.896, -1.965, 2.83], [-5.896, 1.965, 2.83], [-5.896, -5.896, 2.83], [-9.826, -3.931, 4.172], [-1.965, -3.931, 4.172], [-5.896, -3.931, 4.172], [-5.896, 0.0, 4.172], [-1.965, 0.0, 4.172], [-7.861, -3.931, 5.513], [-7.861, 0.0, 5.513], [-3.93, -3.931, 5.513], [-3.93, 0.0, 5.513], [0.0, 0.0, 5.513], [-7.94, -1.968, 6.966], [-7.882, 1.952, 6.972], [-4.028, -1.988, 6.946], [-3.84, 1.976, 6.947], [-3.845, -5.883, 6.969], [-5.816, 2.035, 8.354], [-5.761, -5.933, 8.415], [-2.082, -2.09, 8.389], [-6.032, -1.944, 8.432], [-3.94, 0.0, 8.536], [-9.82, -1.971, 8.563], [-9.789, -3.957, 9.839], [-6.014, 0.031, 9.78], [-1.868, -0.111, 9.754], [-5.974, -3.898, 9.839], [-2.045, -3.929, 9.933], [-7.814, 2.143, 9.886], [-3.923, -0.259, 11.092], [-4.038, -3.941, 11.333], [-7.934, -4.094, 11.42], [-6.15, -6.001, 11.042], [-6.071, -1.955, 11.472], [-11.667, -3.639, 11.466], [-1.822, -2.015, 11.666], [-5.693, 1.888, 11.37], [-7.943, -0.15, 11.45], [-3.948, -1.958, 12.899], [-4.731, -5.724, 12.987], [-8.166, -2.249, 13.302], [-7.481, 2.067, 13.094], [-5.789, -3.427, 14.01], [-1.793, -0.552, 13.894], [-7.13, -6.012, 13.311], [-5.171, 3.038, 13.929], [-11.041, -3.28, 14.132], [-8.581, 0.17, 14.253], [-5.718, 0.048, 13.632], [-9.134, -2.162, 15.532], [-5.048, -3.491, 16.58], [-4.015, 1.025, 15.536], [-4.07, -1.52, 15.338], [-5.468, -5.817, 15.507], [-3.387, -4.304, 14.577], [-10.307, 0.771, 17.18], [-6.922, 1.944, 15.651], [-10.537, -3.559, 17.478], [-4.99, 1.292, 17.809], [-7.637, -4.301, 16.278], [-6.674, -1.51, 16.254], [-2.228, -0.117, 17.306], [-4.646, -7.71, 20.119], [-4.111, -5.116, 18.212], [-7.969, 1.559, 18.563], [-9.379, -4.532, 19.955], [-8.801, -1.666, 18.11], [-3.395, 0.197, 20.503], [-6.387, -3.733, 18.815], [-4.585, -1.791, 18.427]]}}], "notes_on_the_results": {"notes": ["in cell 1 the two interfaces together are rich in the semiconductor's anions, as the search could choose among a face's endings and add atoms; a real contact with fewer to draw on could have another barrier", "in cell 1 none of the contact's atoms is clear of the semiconductor's, so the Fermi level is the reacted layer's, which needn't be a metal", "in its cell the two crystals have mixed, so the interface isn't abrupt: the barrier there is that of the mixed layer found, and not of the contact's own crystal and face, and the interface energy includes the heat of that reaction, as far as this thin cell and short search let it go", "the search could add or remove atoms at the chemical potentials given, as if from a reservoir, and the interface energy includes what that gained; had the two crystals been their only source, with pure elements left over or the alloy's proportions shifted, the same cells would give −2.32 J/m², or less if those elements reacted in turn", "in cell 1 the thin contact has sheared, changed its structure or lost its order, as most atoms in its middle have left its crystal's sites, and the interface energy includes what that gained", "along (001) this ordered alloy is a stack of pure planes, and the search tried only three of each face's four endings, so which parent compound's layer meets the contact, and a surplus of up to a plane, may come from that limit or from only a slight preference"]}, "run_times": ["structure search with the learned potential PET-MAD, 4 runs (115 to 144 atoms): 528 to 710 s each on 16 vCPUs (AMD EPYC, Intel Xeon).", "r²SCAN relaxation in our DFT code (144 atoms): 358 s on 16 vCPUs (Intel Xeon).", "r²SCAN single point in our DFT code (144 atoms): 500 s on 16 vCPUs (AMD EPYC)."]}